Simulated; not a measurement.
{"formula": "TiIrGa2", "space_group": "Cmcm", "property": "electric field gradients and quadrupole couplings", "method": {"name": "r²SCAN", "program": "dft", "known_error": "These runs use's own PAW data, which differ from the ground state's."}, "notes": ["The gradients are for atoms at rest. Vzz is the tensor's principal value of largest size. A coupling is the size of eQVzz/h, for the isotope's tabulated quadrupole moment Q (Stone, IAEA, INDC(NDS)-0833, 2021).", "Spin–orbit coupling is left out, which can move the gradients at and beside Ir. In our tests it moved some heavy elements' by next to nothing, and Bi's in Bi₂Se₃ by over half."], "caution": "Some of these results are doubtful; see the notes after them.", "structure": {"cell": {"a": 4.145, "b": 9.428, "c": 6.37}, "sites": [["Ti", "4c", 0, 0.0842, 0.25], ["Ir", "4c", 0, 0.803, 0.25], ["Ga", "8f", 0, 0.3705, 0.0438]], "relaxed_in": "r²SCAN", "starting_structure": "a guess, made by putting other elements into a known structure and scaling its cell"}, "values": {"sites": {"Ti": {"Vzz_1e21_V_per_m2": -4.18, "asymmetry": 0.62, "isotope": "49Ti", "quadrupole_coupling_size_MHz": 25.0, "highest_NQR_line_MHz": 5.13}, "Ir": {"Vzz_1e21_V_per_m2": 14.5, "asymmetry": 0.37, "Vzz_axis": "along c", "isotope": "191Ir", "quadrupole_coupling_size_MHz": 286, "highest_NQR_line_MHz": 146}, "Ga": {"Vzz_1e21_V_per_m2": 3.57, "asymmetry": 0.28, "isotope": "69Ga", "quadrupole_coupling_size_MHz": 14.8, "highest_NQR_line_MHz": 7.49}}}, "ground_state": {"method": "r²SCAN", "program": "dft", "energy_above_hull_meV_per_atom": 111, "magnetic_order": "none"}, "notes_on_the_results": {"notes": ["By Löwdin's projections in the DFT code, Ir's d orbitals hold 8.11 electrons, and dxy + dx²−y² − (dxz + dyz)/2 − dz² is −0.01, with z along the axis of Vzz. These counts move charge from anions to cations, so they compare only between sites with like neighbours, and to about 0.03 electron. A positive imbalance makes Vzz more positive, but uneven p orbitals, which aren't counted, often outweigh it.", "The gradient at Ir is less sure than the known error says.", "At Ti and Ga, a coarser mesh of k-points may change the gradient by up to a quarter, or by 0.04 × 10²¹ V/m² where it is small."]}, "run_times": {"this_property": ["r²SCAN single point with electric field gradients (8 atoms, 3,240 k-points): 2.0 min on 4 vCPUs (Intel Xeon).", "r²SCAN single point with electric field gradients on a coarser k-mesh as a check (8 atoms, 1,536 k-points): 26 s on 4 vCPUs (Intel Xeon).", "r²SCAN single point (8 atoms, 800 k-points): 33 s on 4 vCPUs (AMD EPYC).", "Together these used 12 vCPU-minutes."]}}